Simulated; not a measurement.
{"formula": "La2FeIrSi4", "space_group": "Amm2", "property": "orbital make-up of the electronic states", "method": {"name": "r²SCAN, with Löwdin's projections of the states", "program": "our DFT code", "known_error": "In our tests on 61 crystals, our DFT code and VASP agreed within 0.05 eV on a centre and 1 point on a share nine times in ten, but another choice of orbitals often changes a share by 10 to 60% of itself, and typically moves a centre by 0.1 eV, or by 0.3 for an early metal's d and 0.7 for a metal's p."}, "notes": ["Our DFT code projects the states on free atoms' orbitals, made orthogonal by Löwdin's method, and our own script averages over energy, so counts and shares are approximate.", "A shell's centre is the mean energy of the middle 80% of its filled states, over all its element's atoms, and its marks are the means around their 10% and 90% points. Its count includes its share of the bonds, so a formally empty shell has one too.", "Energies are from the Fermi level, and states are counted down to −12 eV, or −17 for La 5d and Si 3p. A shell may have gaps between its marks, so its centre is a mean and needn't be a level. Weight in a distant band can pull a mark far out, and the centre too.", "Densities of states are of both spins, and are converged to about 5%, except beside narrow peaks and in dips. Those at the Fermi level are averaged over about 0.1 eV, so beside a steep edge they take in its tail.", "The rest of the states lies in shells that aren't named, such as most elements' outer s, or in no orbital, as between the atoms. Most metals' empty p shells aren't projected on, so their neighbours' counts and shares take in part of that weight.", "The d shell of La is wide enough to take in part of the neighbours' states, so its weight in the filled states and at the Fermi level can be too high.", "The f shell of La is empty in the free atom, so its count is mixed in from other states, and its weight in the filled states and at the Fermi level depends much on the projection.", "These states are calculated without spin–orbit coupling, which would split Ir 5d.", "The remaining notes are on the crystal's structure and ground state.", "r²SCAN puts the magnetic metals Cr, Fe and Co too low in energy beside many of their compounds, so one that has been made can seem unstable, most of all where that element is among its competing phases."], "caution": "The crystal's structure or ground state is in some doubt; see the notes after the results.", "structure": {"cell": {"a": 4.078, "b": 4.237, "c": 17.31}, "sites": [["La", "2a", 0, 0, 0], ["La", "2b", 0.5, 0, 0.2067], ["Fe", "2a", 0, 0, 0.3521], ["Ir", "2b", 0.5, 0, 0.8535], ["Si", "2a", 0, 0, 0.6395], ["Si", "2a", 0, 0, 0.786], ["Si", "2b", 0.5, 0, 0.4184], ["Si", "2b", 0.5, 0, 0.5652]], "relaxed_in": "r²SCAN", "starting_structure": "a calculated one from the Open Quantum Materials Database"}, "values": {"filled_shells": {"La 5d": {"electrons_per_atom": 2.3, "centre_eV": -2.79, "lower_mark_eV": -8.4, "upper_mark_eV": -0.5}, "La 4f": {"electrons_per_atom": 0.2, "centre_eV": -2.08, "lower_mark_eV": -5.9, "upper_mark_eV": -0.3}, "Fe 3d": {"electrons_per_atom": 6.9, "centre_eV": -1.96, "lower_mark_eV": -3.8, "upper_mark_eV": -0.5}, "Ir 5d": {"electrons_per_atom": 8.1, "centre_eV": -3.62, "lower_mark_eV": -5.8, "upper_mark_eV": -1.4}, "Si 3p": {"electrons_per_atom": 2.8, "centre_eV": -3.72, "lower_mark_eV": -7.6, "upper_mark_eV": -1.3}}, "states_at_the_fermi_level_per_eV_per_atom": 0.45, "mean_states_per_eV_per_atom_in_ranges_from_the_fermi_level": {"−1.5 to 0 eV": 0.59, "−0.3 to 0 eV": 0.42, "0 to 0.3 eV": 0.5, "0 to 1.5 eV": 0.53}, "shares_at_the_fermi_level_percent": {"La 5d": 28, "Fe 3d": 27, "Si 3p": 19, "Ir 5d": 9, "La 4f": 5, "the rest": 12}, "states_at_the_fermi_level_per_eV_per_atom_of_its_element": {"La 5d": 0.51, "La 4f": 0.084, "Fe 3d": 0.97, "Ir 5d": 0.32, "Si 3p": 0.17}}, "ground_state": {"method": "r²SCAN", "program": "our DFT code", "energy_above_hull_meV_per_atom": 30, "magnetic_order": "antiferromagnetic"}, "notes_on_the_results": {"notes": ["Within 1.5 eV of the Fermi level the density of states, per eV and atom and averaged over about 0.1 eV, is highest (0.81) at −1.10 eV. Within 1.5 eV of the Fermi level it is lowest (0.38) at −0.25 eV.", "The remaining notes are on the crystal's structure and ground state.", "Only some starts reach its moments, and DFT often gives such a metal moments that the real one lacks, so this one's may not be real."]}, "run_times": {"this_property": ["Our DFT code, r²SCAN single point with density of states (16 atoms, 405 k-points, 2,048-point k-mesh for the density of states, spin-polarised): 5.0 min on 16 vCPUs (AMD EPYC)."]}}